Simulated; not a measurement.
{"formula": "LiCoRuF6", "space_group": "P-31c", "property": "magnetic ground state among collinear orders", "method": {"name": "r²SCAN+U (U = 2.3 eV on Co)", "program": "dft", "known_error": "On oxides and halides with a U in our tests, it told rightly whether a magnet has a net moment or is an antiferromagnet in 158 of 184, missed measured ordered moments by 0.3 μB on average, and gave an order to 10 of 11 that really have none. Its competing phases and elements may have used any of our builds. Put on one zero, their energies agreed within 0.13 meV per atom in nine of ten, but about one magnetic run in fifty ended in another state."}, "notes": ["The moments are spins alone, and a site's is that within a sphere whose radius is about 0.4 of its atom's shortest bond. That holds only a third to three quarters of a 4d or 5d ion's spin."], "caution": "Some of these results are doubtful; see the notes after them.", "structure": {"cell": {"a": 5.064, "c": 8.819}, "sites": [["Li", "2c", "1/3", "2/3", 0.25], ["Co", "2d", "2/3", "1/3", 0.25], ["Ru", "2b", 0, 0, 0], ["F", "12i", 0.0062, 0.3324, 0.1277]], "relaxed_in": "r²SCAN+U (U = 2.3 eV on Co)", "starting_structure": "a calculated one from the Alexandria database"}, "values": {"magnetic_order": "ferromagnetic", "kind_of_order_is_decided_in_this_method": false, "net_moment_μB_per_formula_unit": 4.0, "magnetisation_T": 0.48, "site_moments_μB": {"Co": 2.63, "Ru": 0.68, "F": 0.04}, "list_of_orders": [{"order": "parallel spins", "energy_meV_per_magnetic_atom": 0}, {"order": "spins opposed in 1/4 of the Co–Ru pairs at 3.66 Å", "energy_meV_per_magnetic_atom": 0.8}, {"order": "spins opposed in 1/3 of the Co–Ru pairs at 3.66 Å", "energy_meV_per_magnetic_atom": 1.2}, {"order": "Co opposed to Ru (spins opposed in all of the Co–Ru pairs at 3.66 Å)", "energy_meV_per_magnetic_atom": 1.3}]}, "ground_state": {"method": "r²SCAN+U", "program": "dft", "energy_above_hull_meV_per_atom": 34}, "notes_on_the_results": {"notes": ["By their coarse meshes of k-points, the list's energies can be several meV off.", "The magnetic order is undecided, since the lowest states are too close to rank with confidence. One of them has opposed spins and no net moment, and the values are for another.", "This is the lowest state found from 11 collinear starts. The list's distances and energies, per Co or Ru atom, are from rougher runs with fewer k-points, on the structure relaxed from parallel spins. With the full k-points, and relaxed only where that promised a gain, the best other state lies 0.8 meV per Co or Ru atom higher. In the rougher runs, an opposed order at +1.7 meV per Co or Ru atom has a gap in r²SCAN+U that is 0.07 eV wider than parallel spins'. The list leaves out further states, from +1.5 up.", "The electrons with a U may settle in several states, and this is the lowest that a search found in this cell.", "The crystal has moments on Ru, which has no U, and in our tests on such compounds the gap in r²SCAN+U was typically a third of HSE06's.", "The ground state leaves out spin–orbit coupling, which is strong on Ru, and can change or remove the moments, and with them the order and any gap."]}}